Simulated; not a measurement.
{"formula": "CuZn2AlS4", "space_group": "I-42m", "property": "point defect", "of": {"defect": "Li on Zn's site"}, "method": {"name": "r²SCAN supercell at one k-point, searched from several starting structures in PBEsol, corrected for its size, and set against HSE06's band edges", "program": "VASP 6.6.1, with our DFT code for the band edges and the permittivity, and pydefect 0.10.1 for the correction", "known_error": "Twenty-four acceptors' levels were 0.26 eV from measured ones on average, and mostly too deep, and localised holes were up to 0.8 eV too deep; formation energies were 0.5 eV off for Schottky and Frenkel pairs, nearly all in halides, and a like calculation of neutral oxygen vacancies was 0.8 eV off."}, "notes": ["Charges from +1 to −1 were calculated, in a supercell of 48 atoms whose images lie 10.0 Å apart. There, at one mean-value k-point, away from Γ, VASP relaxed seven defect structures with PBEsol, and then, with r²SCAN, the best at each charge that the defect held. A relaxation stops, often at its first step in the second functional, once it is predicted to gain under 4 meV more in the first or 8 meV in the second, and that gain is counted. One that runs out of steps may have up to 50 meV left. The size correction (after Kumagai and Oba) uses a static permittivity of 8.3.", "The remaining notes are on the crystal's structure and ground state.", "r²SCAN puts Cu's and Ag's filled d levels too high, so such a compound's gap is typically 0.6 to 1.1 eV too narrow, and can close."], "caution": "Some of these results are doubtful; see the notes after them.", "structure": {"cell": {"a": 5.343, "c": 10.63}, "sites": [["Cu", "2a", 0, 0, 0], ["Zn", "4d", 0, 0.5, 0.25], ["Al", "2b", 0, 0, 0.5], ["S", "8i", 0.2463, 0.2463, 0.3786]], "relaxed_in": "r²SCAN", "starting_structure": "a calculated one, made by putting other elements into a structure from the Materials Project or the Crystallography Open Database and relaxing it with the learned potential PET-OMat"}, "values": {"host_band_gap_eV": 3.08, "stable_charges": [0, -1], "further_charges_may_be_stable": true, "transition_levels": [{"charges": "0/-1", "above_valence_band_eV": 0.55, "below_conduction_band_eV": 2.54}], "formation_energy_with_fermi_level_at_valence_band_top_eV": {"0": 0.82, "-1": 1.36}, "formation_energy_with_fermi_level_in_mid_gap_eV": -0.18, "growth_for_these_energies": {"favours_the_defect": "most", "chemical_potentials_from_elements_at_0_K_eV": {"Li": -2.63, "Zn": -1.96}, "in_equilibrium_with": ["solid ZnS from the Materials Project", "solid Cu₃AlS₄ from our own calculations", "solid LiAlS₂ from the Materials Project"]}, "unpaired_electrons": {"0": 1, "-1": 0}, "capture_of_a_carrier": {"charge_before": 0, "captures": "electron", "zero_phonon_line_eV": 2.53, "relaxation_energy_eV": 0.19, "mean_phonon_energy_meV": 36, "huang_rhys_factor": 5.2, "classical_barrier_to_nonradiative_capture_eV": 7.4, "emission_peak_if_radiative_eV": 2.35, "emission_width_at_300_K_eV": 0.25}}, "ground_state": {"method": "r²SCAN", "program": "our DFT code", "energy_above_hull_meV_per_atom": 1, "magnetic_order": "none"}, "notes_on_the_results": {"notes": ["Aligned by the mean electrostatic potential, HSE06's valence-band top lies 0.75 eV below r²SCAN's, and its conduction-band bottom 0.12 eV above r²SCAN's, whose gap is 2.21 eV with the supercell's settings. Unless it is said below, a deep level stays put while those edges move, so its depth changes by that edge's shift.", "At the level (0/−1) the hole is localised on a single Cu (one with 4 S neighbours), though it is at the point of spreading. Its energy is taken from the orbital that it empties, in the distorted cell with that orbital filled, since r²SCAN would spread it out, and moves with the valence-band top from r²SCAN to HSE06. It isn't known whether the defect can turn positive, since no starting structure put a second hole into the first one's distortion.", "At a charge of −1, it has 4 S at 2.37 Å, where Zn had 4 S at 2.33 Å. At a charge of 0 the defect has the localised hole. 62% of its orbital is on one Cu, with 14% in all on two S nearby. The Cu's 4 bonds to S, of 2.29 to 2.32 Å, change by between −0.03 and +0.04 Å.", "At a charge of 0 the defect can capture an electron from the conduction-band bottom, which frees 2.53 eV. The atoms then move, by 1.2 amu^½ Å in mass-weighted distance, and give 0.19 eV to phonons, so the emission peaks at 2.35 eV. Of that relaxation, 0.10 eV is the correction for the cell's size, mostly for the ions' polarisation beyond it. The motion and its forces are only those within the cell. By the forces that set off that motion, the phonons' mean energy is 36 meV, and so the Huang–Rhys factor is 5.2. That makes the band 0.19 eV wide at half its height in the cold, and 0.25 eV at 300 K. The two states' parabolas cross 7.4 eV up, which is the classical barrier to capture without light. Any error in HSE06's gap passes into these energies. Stiff modes rule the phonons' mean energy, so the Huang–Rhys factor is a lower bound. In our tests in GaN, this method's emission peaks were 0.15 to 0.9 eV too low.", "With the Fermi level less than 1.72 eV below the conduction-band bottom its energy is below zero, so it would form until it had pushed the Fermi level back.", "Only the nearest neighbours are listed, so longer bonds may be left out. HSE06 often makes so wide a gap too narrow, by a few tenths of an eV or, in the widest, by over 2 eV, so levels may lie further from one edge or both than is given, and one just inside the true gap may be missed. The edges' error also passes into the formation energies of charged states, and of those with a shallow or localised carrier."]}, "run_times": {"this_property": ["Our DFT code, r²SCAN single point (8 atoms, 75 k-points): 4 s on 4 vCPUs (AMD EPYC).", "Our DFT code, HSE06 single point (8 atoms, 75 k-points): 24 s on 16 vCPUs (AMD EPYC).", "Our DFT code, r²SCAN single point with band energies (8 atoms, 147 k-points, bands at 4 k-points): 7 s on 4 vCPUs (AMD EPYC).", "Our DFT code, r²SCAN DFPT Γ-point phonons, permittivity and Born charges with their ground state (8 atoms, 5×5×5 k-mesh, further k-points of its own for the field's response): 45 s on 4 vCPUs (AMD EPYC 9R45).", "pydefect, finite-size charge corrections, 9 runs: 2 to 3 s each on 4 vCPUs (AMD EPYC), summing to 23 s.", "Its runs, timed or not, include those on the perfect crystal, and any on an element, but not those behind its hull of competing phases."]}}